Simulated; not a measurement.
{"formula": "TaBO4", "space_group": "I4_1/amd", "property": "Seebeck coefficient against doping and temperature", "of": {"carriers": "holes"}, "method": {"name": "Boltzmann equation at a constant relaxation time, on HSE06's bands with spin–orbit coupling, as our own script fitted them to its levels and r²SCAN's", "program": "The DFT code and BoltzTraP2 26.3.1"}, "notes": ["BoltzTraP2 interpolated the bands from 179 k-points that symmetry leaves distinct, and misses further points near the edges by about 1 meV.", "Each mass is that of one parabolic band with as many holes and the same conductivity or Seebeck coefficient.", "The values without an axis are for grains of all orientations side by side.", "While one sign of carrier conducts, the coefficient depends on how the relaxation time changes with energy, and not on its length. The second set of values has scattering in proportion to the density of states, which in doped crystals missed measurements by more, nearly always falling short, and sometimes had the wrong sign.", "Doping only moves the Fermi level in the static crystal's bands, which is crude at 10²¹ per cm³. Phonon drag and polarons are left out, and whether the crystal can be so doped or so heated isn't calculated.", "The remaining notes are on the crystal's structure and ground state.", "In a wide-gap oxide of Ti, V, Nb, Ta, Mo or W, the gap in r²SCAN is typically 0 to 15% below the measured edge of absorption, by our tests."], "caution": "Some of these results are doubtful; see the notes after them.", "values": {"net_doping_per_cm3": [1e+18, 1e+19, 1e+20, 1e+21], "seebeck_coefficient_microvolt_per_K": {"300 K": [630, 432, 237, 73], "600 K": [711, 513, 316, 136], "900 K": [770, 572, 375, 192]}, "seebeck_coefficient_with_scattering_by_density_of_states_microvolt_per_K": {"300 K": [595, 398, 207, 48], "600 K": [669, 471, 274, 88], "900 K": [711, 513, 315, 124]}, "seebeck_coefficient_by_axis_microvolt_per_K": {"a": {"300 K": [628, 430, 234, 69], "600 K": [704, 506, 309, 128], "900 K": [760, 562, 365, 182]}, "c": {"300 K": [642, 444, 252, 93], "600 K": [742, 544, 347, 168], "900 K": [806, 608, 411, 224]}}, "conductivity_over_relaxation_time_1e18_per_ohm_m_s": {"300 K": [0.014, 0.14, 1.4, 14], "600 K": [0.014, 0.14, 1.4, 13], "900 K": [0.013, 0.13, 1.3, 12]}, "conductivity_over_relaxation_time_by_axis_1e18_per_ohm_m_s": {"a": {"300 K": [0.018, 0.18, 1.8, 17], "600 K": [0.017, 0.17, 1.7, 15], "900 K": [0.015, 0.15, 1.5, 14]}, "c": {"300 K": [0.0064, 0.064, 0.65, 7.6], "600 K": [0.0072, 0.072, 0.73, 8.0], "900 K": [0.0078, 0.079, 0.79, 8.3]}}, "fermi_level_below_the_valence_band_top_eV": {"300 K": [-0.13, -0.07, 0.0, 0.12], "600 K": [-0.31, -0.19, -0.06, 0.1], "900 K": [-0.51, -0.33, -0.15, 0.06]}, "conductivity_mass_in_electron_masses": {"300 K": [1.9, 1.9, 2.0, 2.1], "600 K": [2.1, 2.1, 2.1, 2.2], "900 K": [2.2, 2.2, 2.3, 2.4]}, "seebeck_mass_in_electron_masses": {"300 K": [2.9, 2.9, 2.8, 2.5], "600 K": [2.7, 2.7, 2.7, 2.7], "900 K": [2.8, 2.8, 2.9, 3.0]}, "highest_power_factor_over_relaxation_time_1e10_W_per_m_K2_s": {"300 K": 9.6, "600 K": 24, "900 K": 43}, "doping_at_that_power_factor_per_cm3": {"300 K": 3e+20, "600 K": 9e+20, "900 K": 1e+21}, "seebeck_coefficient_at_that_power_factor_microvolt_per_K": {"300 K": 155, "600 K": 141, "900 K": 192}, "gap_of_these_bands_eV": 5.25}, "structure": {"origin_choice": 2, "cell": {"a": 6.223, "c": 5.481}, "sites": [["Ta", "4a", 0, 0.75, 0.125], ["B", "4b", 0, 0.25, 0.375], ["O", "16h", 0, 0.0715, 0.1997]], "relaxed_in": "r²SCAN", "starting_structure": "a measured one from the Crystallography Open Database"}, "ground_state": {"method": "r²SCAN", "program": "dft", "energy_above_hull_meV_per_atom": 0, "magnetic_order": "none"}, "notes_on_the_results": {"notes": ["The bands are r²SCAN's, corrected by a fit to HSE06's own levels at 52 k-points. Near the edges the fit misses a point that is left out of it by about 2 meV, on average.", "The bands have a gap of 5.25 eV, against a gap of 4.04 eV in r²SCAN with spin–orbit coupling.", "Within 0.3 eV of their top, the valence bands have maxima at a point near k = (0, 0, 0.19) (2 valleys). Here k is in the reciprocal axes of the conventional cell. Valleys with a barrier of under 15 meV between them count as one.", "The highest power factor is sought among the dopings of 10¹⁷ to 10²¹ per cm³ that give the coefficient the carriers' own sign, and leave the Fermi level within 0.5 eV of the gap. At 900 K it is still rising at one of those limits."], "on_the_method": {"known_error": "In our only tests with gaps over 1 eV in r²SCAN, on three oxides and TiCoSb, whose gaps reach 2.2 eV, it fell short of all 14 measured coefficients, typically by a third."}}, "run_times": {"this_property": ["r²SCAN+SOC single point with band energies, 3 runs (12 atoms, 5×5×5 k-mesh): from 6 s (bands at 16 k-points) to 15 s (bands at 159 k-points) on 16 vCPUs (AMD EPYC), summing to 28 s.", "r²SCAN+SOC single point with band energies (12 atoms, 5×5×5 k-mesh, bands at 9 k-points): 12 s on 4 vCPUs (AMD EPYC).", "Gaussian-process model of a hybrid's correction to the bands, 3 runs: 1 to 2 s each on 4 vCPUs (Intel Xeon), summing to 4 s.", "HSE06+SOC single point with band energies, 2 runs (12 atoms, 45 k-points, light settings): 59 s (bands at 24 k-points) and 63 s (bands at 19 k-points) on 16 vCPUs (AMD EPYC).", "BoltzTraP2, band interpolation and Boltzmann transport (12 atoms, 11 bands, 179 irreducible k-points): 10 s on 4 vCPUs (Intel Xeon).", "BoltzTraP2, band interpolation and search for valleys (12 atoms, 11 bands, 179 irreducible k-points): 3 s on 4 vCPUs (Intel Xeon).", "Together these used 42 vCPU-minutes."]}}